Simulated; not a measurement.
{"formula": "Cu2AsPO7", "space_group": "Cm", "property": "a calculation that gave no result", "of": {"calculation": "magnetocrystalline anisotropy", "settings": {"functional": "r2SCAN", "self-consistent": false}}, "method": {"name": "magnetocrystalline anisotropy, for the crystal as relaxed in r²SCAN+U (U = 3 eV on Cu)", "program": "dft"}, "notes": ["The remaining notes are on the crystal's structure and ground state.", "In our tests on ten oxides and oxychlorides of divalent Cu, the gap in r²SCAN with a U missed measured ones by 0.4 eV on average, and was from 1.0 too narrow to 0.4 too wide.", "r²SCAN+U can choose the wrong magnetic order, or give one to a crystal that really has none."], "caution": "The crystal's structure or ground state is in some doubt; see the notes after the results.", "structure": {"cell": {"a": 6.963, "b": 8.175, "c": 4.748, "beta": 110.02}, "sites": [["Cu", "4b", 0, 0.1882, 0], ["As", "2a", 0.2807, 0, 0.6212], ["P", "2a", 0.6903, 0, 0.4389], ["O", "2a", 0.1112, 0, 0.2711], ["O", "2a", 0.5217, 0, 0.5933], ["O", "2a", 0.8893, 0, 0.7197], ["O", "4b", 0.1798, 0.3457, 0.2605], ["O", "4b", 0.2703, 0.1689, 0.8126]], "relaxed_in": "r²SCAN+U (U = 3 eV on Cu)", "starting_structure": "a calculated one from the Open Quantum Materials Database"}, "ground_state": {"method": "r²SCAN+U", "program": "dft", "energy_above_hull_meV_per_atom": 10, "magnetic_order": "antiferromagnetic"}, "notes_on_the_results": {"notes": ["The anisotropy is not settled, since second variation couldn't be solved, and self-consistent runs alone aren't made for an order of so low a symmetry. The finest k-mesh has 40 points, with a smearing of 0.05 eV.", "The remaining notes are on the crystal's structure and ground state.", "The crystal's relaxation moved far from the starting structure."]}, "run_times": {"this_calculation": ["r²SCAN single point with force-theorem magnetic anisotropy, stopped by an error (22 atoms, 40 k-points, spin-polarised): 52 s on 16 vCPUs (AMD EPYC).", "r²SCAN single point (22 atoms, 40 k-points, spin-polarised): 50 s on 4 vCPUs (AMD EPYC).", "pymatgen, Ewald sums of magnetic dipoles: 1 s on 4 vCPUs (Intel Xeon).", "Together these used 17 vCPU-minutes."]}}